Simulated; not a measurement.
{"formula": "CrOCl", "space_group": "Pmmn", "property": "the gap and the moments in a hybrid functional", "method": {"name": "a hybrid functional, starting from the crystal as relaxed in r²SCAN+U+rVV10 (U = 1 eV on Cr)", "program": "dft", "settings": {"hybrid": "r2SCANh"}, "run_in": "r²SCANh", "as_run": ["The DFT code calculated the crystal as relaxed in r²SCAN+U+rVV10, with no atom moved and in its magnetic order, in r²SCANh, which has 10% exact exchange at every range, with the rest of exchange and correlation from r²SCAN."], "in_general": "Bands and any moments are made self-consistent in the hybrid from the ground state's magnetic order, with atoms held and without spin–orbit coupling. The less a crystal screens, the more exact exchange it needs. In our tests against 125 nonmagnetic solids' measured gaps, HSE06 was mostly nearer where PBE0 gave under 5 eV, which averaged 0.5 too wide. PBE0 was nearer above. Beyond 6.5 eV both fell short. The DFT code gives the levels and the moments, and our own scripts find the band edges among them."}, "structure": {"origin_choice": 2, "cell": {"a": 3.19, "b": 3.858, "c": 7.706}, "sites": [["Cr", "2a", 0.25, 0.25, 0.1091], ["O", "2b", 0.25, 0.75, 0.0538], ["Cl", "2b", 0.25, 0.75, 0.6713]], "relaxed_in": "r²SCAN+U+rVV10 (U = 1 eV on Cr)", "starting_structure": "a calculated one from the Materials Project"}, "values": {"band_gap_by_r²SCANh_in_eV": 2.83}, "notes_on_the_results": {"notes": ["The DFT code calculated the crystal as relaxed in r²SCAN+U+rVV10, with no atom moved and in its magnetic order, in r²SCANh, which has 10% exact exchange at every range, with the rest of exchange and correlation from r²SCAN.", "Band gap (r²SCANh): 2.83 eV, indirect, from the zone-boundary point k = (0, 0, 0.5) to a point near k = (0.3, 0, 0.5). Both edges belong to the majority spin. The least direct gap within one spin is 3.01 eV, at the zone-boundary point k = (0, 0, 0.5). r²SCAN+U+rVV10's own gap is 1.87 eV, and its least direct gap within one spin is 2.04 eV. Here k is in the reciprocal axes of the conventional cell.", "Moments in r²SCANh: Cr 2.46 (2.46 before) μB, with a net moment of 3.00 μB per formula unit."]}, "run_times": {"this_calculation": ["r²SCANh single point with band energies (6 atoms, 64 k-points, bands at 2 k-points, spin-polarised): 10 s on 16 vCPUs (AMD EPYC)."]}}